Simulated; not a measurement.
{"series": "A free film of Hf0.5Zr0.5O2 with faces that come from the fluorite cube's {111}, 5 layers of cations thick, with its lattice free, bare", "what_changes": "the phase and its face", "about": "These values are gathered from the members' own records, and the series may have further members that aren't given here. A pair of members is compared in the methods that have both. The methods disagree on it if two put it in opposite orders, each by more than any stated margin, and it's otherwise too close to tell if one is within that margin. Signs are counted likewise. A percentage is null where the mean size is within the margin. Agreement between methods doesn't show that they're right.", "quantities": [{"quantity": "the mean surface energy of its two faces, in J/m²", "methods_and_checks": ["Single points, in VASP unless another code is named, on r²SCAN+rVV10 structures that the learned potential PET-MAD searched, at 0 K with static nuclei. One-shot HSE06 is HSE06's energy and levels on r²SCAN+rVV10's orbitals, without self-consistency. r²SCAN+rVV10's bare surface energies, as means over Wulff shapes, against 17 measured on oxides, nearly all by calorimetry on powders: 28% off on average (our mark is 25%), and 7 are too large in size; the changes between them are 79% off (mark 50%), and 37 of 49 go the right way. This missed our marks. The measurements disagree too: monoclinic ZrO2 has 3.45 J/m² by its heat of solution (Radha et al., 2009), and 1.93 by that of adsorbing water (Drazin and Castro, 2015). r²SCAN+rVV10's shifts of the outer atoms, against 18 from diffraction on TiO2, Al2O3, MgO and ZnO: 64% off on average (our mark is 40%), and 12 are too large in size; 16 of 18 have the right sign. This missed our marks. A search with twice the effort, from another seed, found a lower form, by over 0.02 J/m², in 0 of 40 bare films that keep their phase. The largest gain was 0.00 J/m², or 0% of their mean surface energy. The records give the forms so found, but a film with no such start may have missed as much."], "members": [{"member": "antipolar orthorhombic (Pbca), (211)", "r²SCAN+rVV10": 1.511, "r²SCAN": 1.276, "PBEsol": 1.19, "LDA": 1.383, "one-shot HSE06": 1.141}, {"member": "monoclinic (P2₁/c), (-111)", "r²SCAN+rVV10": 1.399, "r²SCAN": 1.181, "PBEsol": 1.087, "LDA": 1.258, "one-shot HSE06": 1.055}, {"member": "monoclinic (P2₁/c), (111)", "r²SCAN+rVV10": 1.582, "r²SCAN": 1.361, "PBEsol": 1.278, "LDA": 1.474, "one-shot HSE06": 1.227}, {"member": "non-polar orthorhombic (Pbcn), (111)", "note": "It has left its phase, as it was cut."}, {"member": "polar orthorhombic (Pca2₁), (111)", "note": "Its faces have over 11 μC/cm² of uncancelled charge."}, {"member": "tetragonal (P4₂/nmc), (101)", "r²SCAN+rVV10": 1.346, "r²SCAN": 1.145, "PBEsol": 1.051, "LDA": 1.192, "one-shot HSE06": 1.02}], "agreement": {"margin": 0.02, "all methods": {"on_each_member's_sign": {"agree": 4, "disagree": 0}, "on_each_pair's_order": {"agree": 6, "disagree": 0}}, "r²SCAN against r²SCAN+rVV10": {"on_each_member's_sign": {"agree": 4, "disagree": 0}, "on_each_pair's_order": {"agree": 6, "disagree": 0}, "mean_difference": -0.219, "mean_absolute_difference_as_percent_of_the_mean_size": 15.0, "mean_absolute_difference_in_changes_between_members_as_percent_of_their_mean_size": 12.8}, "PBEsol against r²SCAN+rVV10": {"on_each_member's_sign": {"agree": 4, "disagree": 0}, "on_each_pair's_order": {"agree": 6, "disagree": 0}, "mean_difference": -0.308, "mean_absolute_difference_as_percent_of_the_mean_size": 21.1, "mean_absolute_difference_in_changes_between_members_as_percent_of_their_mean_size": 10.5}, "LDA against r²SCAN+rVV10": {"on_each_member's_sign": {"agree": 4, "disagree": 0}, "on_each_pair's_order": {"agree": 6, "disagree": 0}, "mean_difference": -0.133, "mean_absolute_difference_as_percent_of_the_mean_size": 9.1, "mean_absolute_difference_in_changes_between_members_as_percent_of_their_mean_size": 18.4}, "one-shot HSE06 against r²SCAN+rVV10": {"on_each_member's_sign": {"agree": 4, "disagree": 0}, "on_each_pair's_order": {"agree": 6, "disagree": 0}, "mean_difference": -0.349, "mean_absolute_difference_as_percent_of_the_mean_size": 23.9, "mean_absolute_difference_in_changes_between_members_as_percent_of_their_mean_size": 17.4}}}, {"quantity": "the film's energy over the compound's usual crystal, in meV per cation", "methods_and_checks": ["Single points, in VASP unless another code is named, on r²SCAN+rVV10 structures that the learned potential PET-MAD searched, at 0 K with static nuclei. One-shot HSE06 is HSE06's energy and levels on r²SCAN+rVV10's orbitals, without self-consistency. r²SCAN+rVV10's bare surface energies, as means over Wulff shapes, against 17 measured on oxides, nearly all by calorimetry on powders: 28% off on average (our mark is 25%), and 7 are too large in size; the changes between them are 79% off (mark 50%), and 37 of 49 go the right way. This missed our marks. The measurements disagree too: monoclinic ZrO2 has 3.45 J/m² by its heat of solution (Radha et al., 2009), and 1.93 by that of adsorbing water (Drazin and Castro, 2015). r²SCAN+rVV10's shifts of the outer atoms, against 18 from diffraction on TiO2, Al2O3, MgO and ZnO: 64% off on average (our mark is 40%), and 12 are too large in size; 16 of 18 have the right sign. This missed our marks. A search with twice the effort, from another seed, found a lower form, by over 0.02 J/m², in 0 of 40 bare films that keep their phase. The largest gain was 0.00 J/m², or 0% of their mean surface energy. The records give the forms so found, but a film with no such start may have missed as much."], "members": [{"member": "antipolar orthorhombic (Pbca), (211)", "r²SCAN+rVV10": 447.2, "r²SCAN": 400.4, "PBEsol": 375.9, "LDA": 416.3, "one-shot HSE06": 376.2}, {"member": "monoclinic (P2₁/c), (-111)", "r²SCAN+rVV10": 383.8, "r²SCAN": 324.0, "PBEsol": 298.2, "LDA": 345.2, "one-shot HSE06": 289.6}, {"member": "monoclinic (P2₁/c), (111)", "r²SCAN+rVV10": 483.8, "r²SCAN": 416.0, "PBEsol": 390.6, "LDA": 450.8, "one-shot HSE06": 375.3}, {"member": "non-polar orthorhombic (Pbcn), (111)", "note": "It has left its phase, as it was cut.", "r²SCAN+rVV10": 413.1, "r²SCAN": 364.2, "PBEsol": 331.4, "LDA": 373.1, "one-shot HSE06": 333.1}, {"member": "polar orthorhombic (Pca2₁), (111)", "note": "Its faces have over 11 μC/cm² of uncancelled charge.", "r²SCAN+rVV10": 499.9, "r²SCAN": 449.3, "PBEsol": 426.9, "LDA": 471.1, "one-shot HSE06": 422.1}, {"member": "tetragonal (P4₂/nmc), (101)", "r²SCAN+rVV10": 473.6, "r²SCAN": 436.4, "PBEsol": 402.3, "LDA": 420.2, "one-shot HSE06": 412.8}], "agreement": {"margin": 3.0, "all methods": {"on_each_member's_sign": {"agree": 6, "disagree": 0}, "on_each_pair's_order": {"agree": 13, "disagree": 1, "too_close_to_tell": 1}}, "r²SCAN against r²SCAN+rVV10": {"on_each_member's_sign": {"agree": 6, "disagree": 0}, "on_each_pair's_order": {"agree": 14, "disagree": 1}, "mean_difference": -51.9, "mean_absolute_difference_as_percent_of_the_mean_size": 11.5, "mean_absolute_difference_in_changes_between_members_as_percent_of_their_mean_size": 23.7}, "PBEsol against r²SCAN+rVV10": {"on_each_member's_sign": {"agree": 6, "disagree": 0}, "on_each_pair's_order": {"agree": 14, "disagree": 1}, "mean_difference": -79.4, "mean_absolute_difference_as_percent_of_the_mean_size": 17.6, "mean_absolute_difference_in_changes_between_members_as_percent_of_their_mean_size": 19.7}, "LDA against r²SCAN+rVV10": {"on_each_member's_sign": {"agree": 6, "disagree": 0}, "on_each_pair's_order": {"agree": 15, "disagree": 0}, "mean_difference": -37.4, "mean_absolute_difference_as_percent_of_the_mean_size": 8.3, "mean_absolute_difference_in_changes_between_members_as_percent_of_their_mean_size": 19.0}, "one-shot HSE06 against r²SCAN+rVV10": {"on_each_member's_sign": {"agree": 6, "disagree": 0}, "on_each_pair's_order": {"agree": 13, "disagree": 1, "too_close_to_tell": 1}, "mean_difference": -82.0, "mean_absolute_difference_as_percent_of_the_mean_size": 18.2, "mean_absolute_difference_in_changes_between_members_as_percent_of_their_mean_size": 37.9}}}, {"quantity": "the film's gap, in eV", "methods_and_checks": ["Single points, in VASP unless another code is named, on r²SCAN+rVV10 structures that the learned potential PET-MAD searched, at 0 K with static nuclei. One-shot HSE06 is HSE06's energy and levels on r²SCAN+rVV10's orbitals, without self-consistency. The crystals' ionisation energies in HSE06, one-shot or self-consistent, against 9 from photoemission on oxides and GaN: 7% off on average (our mark is 10%), and 3 are too large in size; the changes between them are 71% off (mark 50%), and 24 of 27 go the right way. This missed our marks. A search with twice the effort, from another seed, found a lower form, by over 0.02 J/m², in 0 of 40 bare films that keep their phase. The largest gain was 0.00 J/m², or 0% of their mean surface energy. The records give the forms so found, but a film with no such start may have missed as much. One-shot gaps are wider than self-consistent ones by 10% in TiO2, 32% in CeO2, and within 5% of them in our other compounds that had both."], "members": [{"member": "antipolar orthorhombic (Pbca), (211)", "r²SCAN+rVV10": 4.09, "one-shot HSE06": 5.29}, {"member": "monoclinic (P2₁/c), (-111)", "r²SCAN+rVV10": 3.96, "one-shot HSE06": 5.16}, {"member": "monoclinic (P2₁/c), (111)", "r²SCAN+rVV10": 4.31, "one-shot HSE06": 5.52}, {"member": "non-polar orthorhombic (Pbcn), (111)", "note": "It has left its phase, as it was cut.", "r²SCAN+rVV10": 4.57, "one-shot HSE06": 5.78}, {"member": "polar orthorhombic (Pca2₁), (111)", "note": "Its faces have over 11 μC/cm² of uncancelled charge.", "r²SCAN+rVV10": 2.76, "one-shot HSE06": 3.98}, {"member": "tetragonal (P4₂/nmc), (101)", "r²SCAN+rVV10": 4.46, "one-shot HSE06": 5.71}], "agreement": {"margin": 0.05, "one-shot HSE06 against r²SCAN+rVV10": {"on_each_member's_sign": {"agree": 6, "disagree": 0}, "on_each_pair's_order": {"agree": 15, "disagree": 0}, "mean_difference": 1.22, "mean_absolute_difference_as_percent_of_the_mean_size": 30.2, "mean_absolute_difference_in_changes_between_members_as_percent_of_their_mean_size": 2.9}}}, {"quantity": "the crystal's ionisation energy through the film's faces, as their mean, in eV", "methods_and_checks": ["Single points, in VASP unless another code is named, on r²SCAN+rVV10 structures that the learned potential PET-MAD searched, at 0 K with static nuclei. One-shot HSE06 is HSE06's energy and levels on r²SCAN+rVV10's orbitals, without self-consistency. The crystals' ionisation energies in HSE06, one-shot or self-consistent, against 9 from photoemission on oxides and GaN: 7% off on average (our mark is 10%), and 3 are too large in size; the changes between them are 71% off (mark 50%), and 24 of 27 go the right way. This missed our marks. A search with twice the effort, from another seed, found a lower form, by over 0.02 J/m², in 0 of 40 bare films that keep their phase. The largest gain was 0.00 J/m², or 0% of their mean surface energy. The records give the forms so found, but a film with no such start may have missed as much. One-shot gaps are wider than self-consistent ones by 10% in TiO2, 32% in CeO2, and within 5% of them in our other compounds that had both."], "members": [{"member": "antipolar orthorhombic (Pbca), (211)", "r²SCAN+rVV10": 7.5, "one-shot HSE06": 8.25}, {"member": "monoclinic (P2₁/c), (-111)", "r²SCAN+rVV10": 7.21, "one-shot HSE06": 7.94}, {"member": "monoclinic (P2₁/c), (111)", "r²SCAN+rVV10": 7.26, "one-shot HSE06": 7.99}, {"member": "non-polar orthorhombic (Pbcn), (111)", "note": "It has left its phase, as it was cut."}, {"member": "polar orthorhombic (Pca2₁), (111)", "note": "Its faces have over 11 μC/cm² of uncancelled charge."}, {"member": "tetragonal (P4₂/nmc), (101)", "r²SCAN+rVV10": 7.77, "one-shot HSE06": 8.47}], "agreement": {"margin": 0.05, "one-shot HSE06 against r²SCAN+rVV10": {"on_each_member's_sign": {"agree": 4, "disagree": 0}, "on_each_pair's_order": {"agree": 5, "disagree": 0, "too_close_to_tell": 1}, "mean_difference": 0.728, "mean_absolute_difference_as_percent_of_the_mean_size": 9.8, "mean_absolute_difference_in_changes_between_members_as_percent_of_their_mean_size": 7.8}}}, {"quantity": "the mean strain of the free lattice, in per cent", "methods_and_checks": ["Single points, in VASP unless another code is named, on r²SCAN+rVV10 structures that the learned potential PET-MAD searched, at 0 K with static nuclei. One-shot HSE06 is HSE06's energy and levels on r²SCAN+rVV10's orbitals, without self-consistency. It hasn't been checked against measurements. A search with twice the effort, from another seed, found a lower form, by over 0.02 J/m², in 0 of 40 bare films that keep their phase. The largest gain was 0.00 J/m², or 0% of their mean surface energy. The records give the forms so found, but a film with no such start may have missed as much."], "members": [{"member": "antipolar orthorhombic (Pbca), (211)", "r²SCAN+rVV10": -1.25}, {"member": "monoclinic (P2₁/c), (-111)", "r²SCAN+rVV10": -0.89}, {"member": "monoclinic (P2₁/c), (111)", "r²SCAN+rVV10": -1.08}, {"member": "non-polar orthorhombic (Pbcn), (111)", "note": "It has left its phase, as it was cut.", "r²SCAN+rVV10": -10.25}, {"member": "polar orthorhombic (Pca2₁), (111)", "note": "Its faces have over 11 μC/cm² of uncancelled charge.", "r²SCAN+rVV10": -1.15}, {"member": "tetragonal (P4₂/nmc), (101)", "r²SCAN+rVV10": -3.19}]}]}